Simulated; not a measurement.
{"series": "Loss of SiMe3 from Mg(SiMe3)Z as a radical, in the gas", "what_changes": "the ligand Z, which stays", "about": "These values are gathered from the members' own records, and the series may have further members that aren't given here. A pair of members is compared in the methods that have both. The methods disagree on it if two put it in opposite orders, each by more than any stated margin, and it's otherwise too close to tell if one is within that margin. Signs are counted likewise. A percentage is null where the mean size is within the margin. Agreement between methods doesn't show that they're right.", "quantities": [{"quantity": "the reaction's enthalpy at 298 K, in kJ/mol", "methods_and_checks": ["Single points, in Gaussian bases, on PBE0-D3(BJ) structures, with shared vibrational and spin–orbit terms. CCSD(T) is in a triple-zeta basis, with MP2's correction to quadruple zeta. A member may never have been made. The check that follows covers only the members that are marked as within it. On 36 measured main-group bond enthalpies (nearly all to H, halogens or alkyls, and none of them to Ga or In), ωB97M-V is off by a mean of 10 kJ/mol (3.1%), and passes the marks that were set beforehand."], "members": [{"member": "MgCp(SiMe3) (Z = Cp)", "ωB97M-V": 252.4, "PBE0-D3(BJ)": 229.0, "r²SCAN-D4": 215.9, "ωB97M(2)": 234.0, "CCSD(T)": 243.5}, {"member": "Mg(SiMe3)2 (Z = SiMe3, trimethylsilyl)", "ωB97M-V": 228.6, "PBE0-D3(BJ)": 208.5, "r²SCAN-D4": 198.3, "ωB97M(2)": 223.2, "CCSD(T)": 228.8}, {"member": "Mg(SiMe3)Cl (Z = Cl)", "ωB97M-V": 245.6, "PBE0-D3(BJ)": 224.4, "r²SCAN-D4": 211.8, "ωB97M(2)": 228.2, "CCSD(T)": 239.7}], "agreement": {"margin": 4.0, "all methods": {"on_each_member's_sign": {"agree": 3, "disagree": 0}, "on_each_pair's_order": {"agree": 2, "disagree": 0, "too_close_to_tell": 1}}, "PBE0-D3(BJ) against ωB97M-V": {"on_each_member's_sign": {"agree": 3, "disagree": 0}, "on_each_pair's_order": {"agree": 3, "disagree": 0}, "mean_difference": -21.6, "mean_absolute_difference_as_percent_of_the_mean_size": 8.9, "mean_absolute_difference_in_changes_between_members_as_percent_of_their_mean_size": 13.9}, "r²SCAN-D4 against ωB97M-V": {"on_each_member's_sign": {"agree": 3, "disagree": 0}, "on_each_pair's_order": {"agree": 3, "disagree": 0}, "mean_difference": -33.5, "mean_absolute_difference_as_percent_of_the_mean_size": 13.8, "mean_absolute_difference_in_changes_between_members_as_percent_of_their_mean_size": 26.1}, "ωB97M(2) against ωB97M-V": {"on_each_member's_sign": {"agree": 3, "disagree": 0}, "on_each_pair's_order": {"agree": 3, "disagree": 0}, "mean_difference": -13.7, "mean_absolute_difference_as_percent_of_the_mean_size": 5.7, "mean_absolute_difference_in_changes_between_members_as_percent_of_their_mean_size": 54.6}, "CCSD(T) against ωB97M-V": {"on_each_member's_sign": {"agree": 3, "disagree": 0}, "on_each_pair's_order": {"agree": 2, "disagree": 0, "too_close_to_tell": 1}, "mean_difference": -4.87, "mean_absolute_difference_as_percent_of_the_mean_size": 2.1, "mean_absolute_difference_in_changes_between_members_as_percent_of_their_mean_size": 38.2}}}, {"quantity": "the length of the bond that breaks, in Å", "methods_and_checks": ["Relaxed in PBE0-D3(BJ), in the DFT code. On 33 measured gas-phase bond lengths, PBE0-D3(BJ) is off by a mean of 0.009 Å (0.5%), and passes the marks that were set beforehand."], "members": [{"member": "MgCp(SiMe3) (Z = Cp)", "PBE0-D3(BJ)": 2.581}, {"member": "Mg(SiMe3)2 (Z = SiMe3, trimethylsilyl)", "PBE0-D3(BJ)": 2.616}, {"member": "Mg(SiMe3)Cl (Z = Cl)", "PBE0-D3(BJ)": 2.585}]}]}